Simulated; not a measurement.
{"series": "Monolayers of SnS's type, with Si and Te above, Sn and X below", "what_changes": "the element X", "about": "These values are gathered from the members' own records, and the series may have further members that aren't given here. A pair of members is compared in the methods that have both. The methods disagree on it if two put it in opposite orders, each by more than any stated margin, and it's otherwise too close to tell if one is within that margin. Signs are counted likewise. A percentage is null where the mean size is within the margin. Agreement between methods doesn't show that they're right.", "quantities": [{"quantity": "the size of the polarisation along x, in pC/m", "methods_and_checks": ["Plane-wave PAW DFT in VASP, for free-standing layers with static nuclei, each in its method's own structure. Any values in HSE06 or the RPA are instead single points on the r²SCAN+rVV10 structures. Each layer's type of structure is assumed, and it may never have been made in that form. The layer has two puckered planes, in a rectangular cell of 4 atoms. Its polar shift is the metals' along x (armchair), against the chalcogens that they face across the layer. The barrier is the top of the path over the polar form, with that form's lattice held. A free lattice could instead turn its polar axis by way of the form with the shift along the diagonal, which lies far lower. Polarisations, energies and gaps weren't checked against measurements. r²SCAN+rVV10's polar displacements are 21% off those measured in bulk crystals."], "members": [{"member": "SnSiSeTe (Si and Te above, Sn and Se below)", "note": "In r²SCAN+rVV10, r²SCAN, PBEsol and LDA another form lies lower. In PBEsol and LDA its energies are single points with 20×20 k-points, which is finer than in most cases. Its own record lists a doubt.", "r²SCAN+rVV10": 391.0, "r²SCAN": 427.0, "PBEsol": 246.0, "LDA": 242.0, "HSE06": 386.0}, {"member": "SnSiTe₂ (Si and Te above, Sn and Te below)", "note": "In r²SCAN+rVV10, r²SCAN, PBEsol and LDA another form lies lower. In PBEsol and LDA its energies are single points with 20×20 k-points, which is finer than in most cases. Its own record lists a doubt.", "r²SCAN+rVV10": 390.0, "r²SCAN": 430.0, "PBEsol": 300.0, "LDA": 300.0, "HSE06": 384.0}], "agreement": {"margin": 2.0, "all methods": {"on_each_member's_sign": {"agree": 2, "disagree": 0}, "on_each_pair's_order": {"agree": 0, "disagree": 0, "too_close_to_tell": 1}}, "r²SCAN against r²SCAN+rVV10": {"on_each_member's_sign": {"agree": 2, "disagree": 0}, "on_each_pair's_order": {"agree": 0, "disagree": 0, "too_close_to_tell": 1}, "mean_difference": 38.0, "mean_absolute_difference_as_percent_of_the_mean_size": 9.7, "mean_absolute_difference_in_changes_between_members_as_percent_of_their_mean_size": null}, "PBEsol against r²SCAN+rVV10": {"on_each_member's_sign": {"agree": 2, "disagree": 0}, "on_each_pair's_order": {"agree": 0, "disagree": 0, "too_close_to_tell": 1}, "mean_difference": -118.0, "mean_absolute_difference_as_percent_of_the_mean_size": 30.1, "mean_absolute_difference_in_changes_between_members_as_percent_of_their_mean_size": null}, "LDA against r²SCAN+rVV10": {"on_each_member's_sign": {"agree": 2, "disagree": 0}, "on_each_pair's_order": {"agree": 0, "disagree": 0, "too_close_to_tell": 1}, "mean_difference": -120.0, "mean_absolute_difference_as_percent_of_the_mean_size": 30.6, "mean_absolute_difference_in_changes_between_members_as_percent_of_their_mean_size": null}, "HSE06 against r²SCAN+rVV10": {"on_each_member's_sign": {"agree": 2, "disagree": 0}, "on_each_pair's_order": {"agree": 0, "disagree": 0, "too_close_to_tell": 1}, "mean_difference": -5.5, "mean_absolute_difference_as_percent_of_the_mean_size": 1.4, "mean_absolute_difference_in_changes_between_members_as_percent_of_their_mean_size": null}}}, {"quantity": "the barrier to uniform reversal with the lattice held, in meV per cell", "methods_and_checks": ["Plane-wave PAW DFT in VASP, for free-standing layers with static nuclei, each in its method's own structure. Any values in HSE06 or the RPA are instead single points on the r²SCAN+rVV10 structures. Each layer's type of structure is assumed, and it may never have been made in that form. The layer has two puckered planes, in a rectangular cell of 4 atoms. Its polar shift is the metals' along x (armchair), against the chalcogens that they face across the layer. The barrier is the top of the path over the polar form, with that form's lattice held. A free lattice could instead turn its polar axis by way of the form with the shift along the diagonal, which lies far lower. Polarisations, energies and gaps weren't checked against measurements. r²SCAN+rVV10's polar displacements are 21% off those measured in bulk crystals."], "members": [{"member": "SnSiSeTe (Si and Te above, Sn and Se below)", "note": "In r²SCAN+rVV10, r²SCAN, PBEsol and LDA another form lies lower. In PBEsol and LDA its energies are single points with 20×20 k-points, which is finer than in most cases. Its own record lists a doubt.", "r²SCAN+rVV10": 128.49, "r²SCAN": 228.89, "PBEsol": 8.78, "LDA": 6.89, "HSE06": 137.74}, {"member": "SnSiTe₂ (Si and Te above, Sn and Te below)", "note": "In r²SCAN+rVV10, r²SCAN, PBEsol and LDA another form lies lower. In PBEsol and LDA its energies are single points with 20×20 k-points, which is finer than in most cases. Its own record lists a doubt.", "r²SCAN+rVV10": 184.04, "r²SCAN": 340.47, "PBEsol": 40.51, "LDA": 33.26, "HSE06": 198.6}], "agreement": {"margin": 0.5, "all methods": {"on_each_member's_sign": {"agree": 2, "disagree": 0}, "on_each_pair's_order": {"agree": 1, "disagree": 0}}, "r²SCAN against r²SCAN+rVV10": {"on_each_member's_sign": {"agree": 2, "disagree": 0}, "on_each_pair's_order": {"agree": 1, "disagree": 0}, "mean_difference": 128.0, "mean_absolute_difference_as_percent_of_the_mean_size": 82.2, "mean_absolute_difference_in_changes_between_members_as_percent_of_their_mean_size": 100.9}, "PBEsol against r²SCAN+rVV10": {"on_each_member's_sign": {"agree": 2, "disagree": 0}, "on_each_pair's_order": {"agree": 1, "disagree": 0}, "mean_difference": -132.0, "mean_absolute_difference_as_percent_of_the_mean_size": 84.2, "mean_absolute_difference_in_changes_between_members_as_percent_of_their_mean_size": 42.9}, "LDA against r²SCAN+rVV10": {"on_each_member's_sign": {"agree": 2, "disagree": 0}, "on_each_pair's_order": {"agree": 1, "disagree": 0}, "mean_difference": -136.0, "mean_absolute_difference_as_percent_of_the_mean_size": 87.2, "mean_absolute_difference_in_changes_between_members_as_percent_of_their_mean_size": 52.5}, "HSE06 against r²SCAN+rVV10": {"on_each_member's_sign": {"agree": 2, "disagree": 0}, "on_each_pair's_order": {"agree": 1, "disagree": 0}, "mean_difference": 11.9, "mean_absolute_difference_as_percent_of_the_mean_size": 7.6, "mean_absolute_difference_in_changes_between_members_as_percent_of_their_mean_size": 9.6}}}, {"quantity": "the energy with no polar shift over the polar form's, on that form's lattice, in meV per cell", "methods_and_checks": ["Plane-wave PAW DFT in VASP, for free-standing layers with static nuclei, each in its method's own structure. Any values in HSE06 or the RPA are instead single points on the r²SCAN+rVV10 structures. Each layer's type of structure is assumed, and it may never have been made in that form. The layer has two puckered planes, in a rectangular cell of 4 atoms. Its polar shift is the metals' along x (armchair), against the chalcogens that they face across the layer. The barrier is the top of the path over the polar form, with that form's lattice held. A free lattice could instead turn its polar axis by way of the form with the shift along the diagonal, which lies far lower. Polarisations, energies and gaps weren't checked against measurements. r²SCAN+rVV10's polar displacements are 21% off those measured in bulk crystals."], "members": [{"member": "SnSiSeTe (Si and Te above, Sn and Se below)", "note": "In r²SCAN+rVV10, r²SCAN, PBEsol and LDA another form lies lower. In PBEsol and LDA its energies are single points with 20×20 k-points, which is finer than in most cases. Its own record lists a doubt.", "r²SCAN+rVV10": 150.01, "r²SCAN": 258.56, "PBEsol": 15.51, "LDA": 12.21, "HSE06": 170.77}, {"member": "SnSiTe₂ (Si and Te above, Sn and Te below)", "note": "In r²SCAN+rVV10, r²SCAN, PBEsol and LDA another form lies lower. In PBEsol and LDA its energies are single points with 20×20 k-points, which is finer than in most cases. Its own record lists a doubt.", "r²SCAN+rVV10": 240.86, "r²SCAN": 396.54, "PBEsol": 72.09, "LDA": 60.57, "HSE06": 269.83}], "agreement": {"margin": 0.5, "all methods": {"on_each_member's_sign": {"agree": 2, "disagree": 0}, "on_each_pair's_order": {"agree": 1, "disagree": 0}}, "r²SCAN against r²SCAN+rVV10": {"on_each_member's_sign": {"agree": 2, "disagree": 0}, "on_each_pair's_order": {"agree": 1, "disagree": 0}, "mean_difference": 132.0, "mean_absolute_difference_as_percent_of_the_mean_size": 67.6, "mean_absolute_difference_in_changes_between_members_as_percent_of_their_mean_size": 51.9}, "PBEsol against r²SCAN+rVV10": {"on_each_member's_sign": {"agree": 2, "disagree": 0}, "on_each_pair's_order": {"agree": 1, "disagree": 0}, "mean_difference": -152.0, "mean_absolute_difference_as_percent_of_the_mean_size": 77.6, "mean_absolute_difference_in_changes_between_members_as_percent_of_their_mean_size": 37.7}, "LDA against r²SCAN+rVV10": {"on_each_member's_sign": {"agree": 2, "disagree": 0}, "on_each_pair's_order": {"agree": 1, "disagree": 0}, "mean_difference": -159.0, "mean_absolute_difference_as_percent_of_the_mean_size": 81.4, "mean_absolute_difference_in_changes_between_members_as_percent_of_their_mean_size": 46.8}, "HSE06 against r²SCAN+rVV10": {"on_each_member's_sign": {"agree": 2, "disagree": 0}, "on_each_pair's_order": {"agree": 1, "disagree": 0}, "mean_difference": 24.9, "mean_absolute_difference_as_percent_of_the_mean_size": 12.7, "mean_absolute_difference_in_changes_between_members_as_percent_of_their_mean_size": 9.0}}}, {"quantity": "the polar shift along x, in Å", "methods_and_checks": ["Plane-wave PAW DFT in VASP, for free-standing layers with static nuclei, each in its method's own structure. Any values in HSE06 or the RPA are instead single points on the r²SCAN+rVV10 structures. Each layer's type of structure is assumed, and it may never have been made in that form. The layer has two puckered planes, in a rectangular cell of 4 atoms. Its polar shift is the metals' along x (armchair), against the chalcogens that they face across the layer. The barrier is the top of the path over the polar form, with that form's lattice held. A free lattice could instead turn its polar axis by way of the form with the shift along the diagonal, which lies far lower. Polarisations, energies and gaps weren't checked against measurements. r²SCAN+rVV10's polar displacements are 21% off those measured in bulk crystals."], "members": [{"member": "SnSiSeTe (Si and Te above, Sn and Se below)", "note": "In r²SCAN+rVV10, r²SCAN, PBEsol and LDA another form lies lower. In PBEsol and LDA its energies are single points with 20×20 k-points, which is finer than in most cases. Its own record lists a doubt.", "r²SCAN+rVV10": 0.386, "r²SCAN": 0.468, "PBEsol": 0.193, "LDA": 0.181}, {"member": "SnSiTe₂ (Si and Te above, Sn and Te below)", "note": "In r²SCAN+rVV10, r²SCAN, PBEsol and LDA another form lies lower. In PBEsol and LDA its energies are single points with 20×20 k-points, which is finer than in most cases. Its own record lists a doubt.", "r²SCAN+rVV10": 0.413, "r²SCAN": 0.507, "PBEsol": 0.272, "LDA": 0.258}], "agreement": {"margin": 0.01, "all methods": {"on_each_member's_sign": {"agree": 2, "disagree": 0}, "on_each_pair's_order": {"agree": 1, "disagree": 0}}, "r²SCAN against r²SCAN+rVV10": {"on_each_member's_sign": {"agree": 2, "disagree": 0}, "on_each_pair's_order": {"agree": 1, "disagree": 0}, "mean_difference": 0.088, "mean_absolute_difference_as_percent_of_the_mean_size": 22.0, "mean_absolute_difference_in_changes_between_members_as_percent_of_their_mean_size": 44.4}, "PBEsol against r²SCAN+rVV10": {"on_each_member's_sign": {"agree": 2, "disagree": 0}, "on_each_pair's_order": {"agree": 1, "disagree": 0}, "mean_difference": -0.167, "mean_absolute_difference_as_percent_of_the_mean_size": 41.8, "mean_absolute_difference_in_changes_between_members_as_percent_of_their_mean_size": 192.6}, "LDA against r²SCAN+rVV10": {"on_each_member's_sign": {"agree": 2, "disagree": 0}, "on_each_pair's_order": {"agree": 1, "disagree": 0}, "mean_difference": -0.18, "mean_absolute_difference_as_percent_of_the_mean_size": 45.1, "mean_absolute_difference_in_changes_between_members_as_percent_of_their_mean_size": 185.2}}}, {"quantity": "the gap, in eV", "methods_and_checks": ["Plane-wave PAW DFT in VASP, for free-standing layers with static nuclei, each in its method's own structure. Any values in HSE06 or the RPA are instead single points on the r²SCAN+rVV10 structures. Each layer's type of structure is assumed, and it may never have been made in that form. The layer has two puckered planes, in a rectangular cell of 4 atoms. Its polar shift is the metals' along x (armchair), against the chalcogens that they face across the layer. The barrier is the top of the path over the polar form, with that form's lattice held. A free lattice could instead turn its polar axis by way of the form with the shift along the diagonal, which lies far lower. Polarisations, energies and gaps weren't checked against measurements. r²SCAN+rVV10's polar displacements are 21% off those measured in bulk crystals."], "members": [{"member": "SnSiSeTe (Si and Te above, Sn and Se below)", "note": "In r²SCAN+rVV10, r²SCAN, PBEsol and LDA another form lies lower. In PBEsol and LDA its energies are single points with 20×20 k-points, which is finer than in most cases. Its own record lists a doubt.", "r²SCAN+rVV10": 0.583, "r²SCAN": 0.679, "PBEsol": 0.311, "PBEsol with spin–orbit coupling": 0.234, "LDA": 0.268, "HSE06": 0.795}, {"member": "SnSiTe₂ (Si and Te above, Sn and Te below)", "note": "In r²SCAN+rVV10, r²SCAN, PBEsol and LDA another form lies lower. In PBEsol and LDA its energies are single points with 20×20 k-points, which is finer than in most cases. Its own record lists a doubt.", "r²SCAN+rVV10": 0.748, "r²SCAN": 0.849, "PBEsol": 0.522, "PBEsol with spin–orbit coupling": 0.437, "LDA": 0.496, "HSE06": 0.951}], "agreement": {"margin": 0.02, "all methods": {"on_each_member's_sign": {"agree": 2, "disagree": 0}, "on_each_pair's_order": {"agree": 1, "disagree": 0}}, "r²SCAN against r²SCAN+rVV10": {"on_each_member's_sign": {"agree": 2, "disagree": 0}, "on_each_pair's_order": {"agree": 1, "disagree": 0}, "mean_difference": 0.0985, "mean_absolute_difference_as_percent_of_the_mean_size": 14.8, "mean_absolute_difference_in_changes_between_members_as_percent_of_their_mean_size": 3.0}, "PBEsol against r²SCAN+rVV10": {"on_each_member's_sign": {"agree": 2, "disagree": 0}, "on_each_pair's_order": {"agree": 1, "disagree": 0}, "mean_difference": -0.249, "mean_absolute_difference_as_percent_of_the_mean_size": 37.4, "mean_absolute_difference_in_changes_between_members_as_percent_of_their_mean_size": 27.9}, "PBEsol with spin–orbit coupling against r²SCAN+rVV10": {"on_each_member's_sign": {"agree": 2, "disagree": 0}, "on_each_pair's_order": {"agree": 1, "disagree": 0}, "mean_difference": -0.33, "mean_absolute_difference_as_percent_of_the_mean_size": 49.6, "mean_absolute_difference_in_changes_between_members_as_percent_of_their_mean_size": 23.0}, "LDA against r²SCAN+rVV10": {"on_each_member's_sign": {"agree": 2, "disagree": 0}, "on_each_pair's_order": {"agree": 1, "disagree": 0}, "mean_difference": -0.283, "mean_absolute_difference_as_percent_of_the_mean_size": 42.6, "mean_absolute_difference_in_changes_between_members_as_percent_of_their_mean_size": 38.2}, "HSE06 against r²SCAN+rVV10": {"on_each_member's_sign": {"agree": 2, "disagree": 0}, "on_each_pair's_order": {"agree": 1, "disagree": 0}, "mean_difference": 0.208, "mean_absolute_difference_as_percent_of_the_mean_size": 31.2, "mean_absolute_difference_in_changes_between_members_as_percent_of_their_mean_size": 5.5}}}]}